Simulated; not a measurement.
{"formula": "Zn8TeSe7", "space_group": "F-43m", "property": "point defect", "of": {"defect": "Se on Zn's site", "site": ["Zn", "16e", 0.1299, 0.1299, 0.1299]}, "method": {"name": "HSE06 supercell at one k-point, with the atoms relaxed from where r²SCAN left them after a search in PBEsol, and corrected for its size, with r²SCAN's changes of energy in a larger supercell of 128 atoms", "program": "VASP 6.6.1, with our DFT code for the band gap and the permittivities, and pydefect 0.10.1 for the correction", "known_error": "This sort of defect wasn't checked systematically, but donors' levels deeper than 0.1 eV were 0.3 eV from measured ones on average, and anion vacancies' 0.5 eV; those tests had no larger supercell and no relaxation in the hybrid."}, "notes": ["Only the nearest neighbours are listed, so longer bonds may be left out. An element's sites are numbered in the order in which the structure lists them.", "The remaining notes are on the crystal's structure and ground state.", "The gap in r²SCAN is typically 20 to 30% too narrow, by our tests.", "With spin–orbit coupling a gap in r²SCAN is usually too narrow, so it needn't be nearer the real one than the gap without."], "caution": "Some of these results are doubtful; see the notes after them.", "values": {"host_band_gap_eV": 2.07, "stable_charges": [2, 1, 0, -2], "further_charges_may_be_stable": true, "transition_levels": [{"charges": "+2/+1", "above_valence_band_eV": 0.22, "below_conduction_band_eV": 1.85}, {"charges": "+1/0", "above_valence_band_eV": 0.41, "below_conduction_band_eV": 1.67}, {"charges": "0/-2", "above_valence_band_eV": 1.75, "below_conduction_band_eV": 0.33}], "capture_of_a_carrier": {"charge_before": 1, "captures": "electron", "zero_phonon_line_eV": 1.67, "relaxation_energy_eV": 0.6, "mean_phonon_energy_meV": 21, "huang_rhys_factor": 28.5, "classical_barrier_to_nonradiative_capture_eV": 0.48, "emission_peak_if_radiative_eV": 1.07, "emission_width_at_300_K_eV": 0.43}}, "structure": {"cell": {"a": 11.449}, "sites": [["Zn", "16e", 0.1299, 0.1299, 0.1299], ["Zn", "16e", 0.6247, 0.6247, 0.6247], ["Te", "4a", 0, 0, 0], ["Se", "4b", 0.5, 0.5, 0.5], ["Se", "24g", 0.5005, 0.25, 0.25]], "relaxed_in": "r²SCAN", "starting_structure": "an ordered model of a disordered alloy, made by putting other elements into a structure from the Materials Project or the Crystallography Open Database and relaxing it with the learned potential PET-OMat"}, "ground_state": {"method": "r²SCAN", "program": "our DFT code", "energy_above_hull_meV_per_atom": 13, "magnetic_order": "none"}, "notes_on_the_results": {"notes": ["Charges from +4 to −2 were calculated, in a supercell of 64 atoms whose images lie 11.4 Å apart. There, at one mean-value k-point, away from Γ, VASP relaxed 52 defect structures with PBEsol, and then, with r²SCAN, the best at each charge that the defect held. A relaxation stops, often at its first step in the second functional, once it is predicted to gain under 4 meV more in the first or 8 meV in the second, and that gain is counted. One that runs out of steps may have up to 50 meV left. The size correction (after Kumagai and Oba) uses a static permittivity of 9.7. Each of two sites of Zn had its own search through the charges. The numbers here are for the site Zn1, on which the defect costs least in r²SCAN, to within 0.05 eV, at a charge of 0.", "VASP then relaxed the perfect cell and five of the defect's structures in HSE06, on the same lattice. The perfect cell's atoms moved by up to 0.02 Å, which gained 0.01 eV, and the defect's structures were given the same moves beforehand. The valence-band top is the perfect cell's highest level, moved by r²SCAN's step from its k-point to the true top. The gap of 2.07 eV is HSE06's by our DFT code on r²SCAN's structure, less the 0.05 eV by which relaxing narrowed it at the cell's k-point. These values leave out spin–orbit coupling, which narrows the ground state's gap by 0.16 eV.", "With r²SCAN, VASP also relaxed the states that are stable or nearly so in a larger supercell, of 128 atoms whose images lie 16.2 Å apart, and corrected them likewise. That changed their energies by +0.01 eV at +2, +0.05 eV at +1, +0.04 eV at 0, +0.09 eV at −1 and +0.19 eV at −2. HSE06 wasn't run in that cell, and its energies at those charges are given the same changes.", "As the Fermi level rises through the gap, the defect's charge goes from +2 to +1, then 0, then −2. (+2/+1) lies 0.22 eV above the valence-band top and 1.85 eV below the conduction-band bottom. (+1/0) lies 0.41 eV above the valence-band top and 1.67 eV below the conduction-band bottom. (0/−2) lies 1.75 eV above the valence-band top and 0.33 eV below the conduction-band bottom. It takes more than one electron at once, but there the charge −1 lies 0.03 eV higher, so near that a negative U isn't shown.", "Counting from the valence-band top, the study from r²SCAN's energies, in HSE06's gap of 2.12 eV on r²SCAN's structure, has (+2/+1) at 0.22 eV; (+1/0) at 0.49 eV; (0/−1) at 1.72 eV; (−1/−2) at 1.73 eV.", "At a charge of +2, it has 3 Se at 2.49 to 2.65 Å and 1 Te at 2.65 Å, where Zn had 3 Se at 2.45 Å and 1 Te at 2.59 Å. At a charge of +1, with one unpaired electron and 84% of the atoms' spin on two Se, it has 3 Se at 2.58 to 3.00 Å and 1 Te at 2.61 Å, where Zn had 3 Se at 2.45 Å and 1 Te at 2.59 Å, and lies 0.6 Å off the site. At a charge of 0, it has 2 Se at 2.57 Å and 1 Te at 2.60 Å, where Zn had 3 Se at 2.45 Å and 1 Te at 2.59 Å, and lies 1.0 Å off the site. At a charge of −2, it has 2 Se at 2.41 to 2.91 Å and 2 Zn at 2.45 to 2.62 Å, where Zn had 3 Se at 2.45 Å and 1 Te at 2.59 Å, and lies 1.7 Å off the site, and one Se atom has moved 1.3 Å away from the defect's site.", "The defect's own relaxation in HSE06 gained 0.06 eV at +2, 0.04 eV at +1, 0.04 eV at 0, 0.05 eV at −1 and 0.07 eV at −2.", "At a charge of +1 the defect can capture an electron from the conduction-band bottom, which frees 1.67 eV. The atoms then move, by 4.9 amu^½ Å in mass-weighted distance, and give 0.60 eV to phonons, so the emission peaks at 1.07 eV. Of that relaxation, 0.08 eV is the correction for the cell's size, mostly for the ions' polarisation beyond it. The motion and its forces are only those within the cell. By the forces that set off that motion, the phonons' mean energy is 21 meV, and so the Huang–Rhys factor is 29. That makes the band 0.26 eV wide at half its height in the cold, and 0.43 eV at 300 K. The two states' parabolas cross 0.48 eV up, which is the classical barrier to capture without light. Any error in HSE06's gap passes into these energies. Stiff modes rule the phonons' mean energy, so the Huang–Rhys factor is a lower bound. In our one test, HSE06 put the emission of C in GaN 0.6 eV too low.", "That near the valence-band top, and at so high a charge, (+2/+1) may not lie in the gap at all, given the error of the correction for the cell's size.", "The levels on the other site are only for information, and are from r²SCAN's energies in the first supercell, counted from HSE06's valence-band top. On Zn2 it costs 0.19 eV more in mid-gap, and has (+1/0) at 0.42 eV; (0/−1) at 1.43 eV; (−1/−2) at 1.60 eV.", "The charge +1 is stable by only 0.09 eV, which is within this method's error, so it may not be stable at all."]}, "run_times": {"this_property": ["Our DFT code, r²SCAN single point (16 atoms, 3×3×3 k-mesh): 9 s on 4 vCPUs (Intel Xeon 6975P-C).", "Our DFT code, HSE06 single point with band energies (16 atoms, 3×3×3 k-mesh, bands at 1 k-point): 46 s on 16 vCPUs (AMD EPYC).", "Our DFT code, r²SCAN single point with band energies (16 atoms, 4×4×4 k-mesh, bands at 4 k-points): 11 s on 4 vCPUs (AMD EPYC).", "Our DFT code, r²SCAN DFPT Γ-point phonons, permittivity and Born charges with their ground state (16 atoms, 4×4×4 k-mesh, 4×4×4 k-mesh for the density and further k-points of its own for the field's response): 81 s on 16 vCPUs (AMD EPYC).", "pydefect, finite-size charge corrections, 57 runs: 1 to 3 s each on 4 vCPUs, summing to 1.9 min.", "Its runs, timed or not, include those on the perfect crystal, and the semilocal search for the defect's structures."]}}